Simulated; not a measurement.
{"formula": "KHo(CO3)2", "space_group": "C2/c", "property": "vacancy", "of": {"defect": "K vacancy", "charge": 0}, "method": {"name": "r²SCAN supercell, relaxed in a fixed cell", "program": "our DFT code", "known_error": "In 25 pure metals the vacancy's energy was 0.3 eV from the measured one on average and up to 1.1 eV off, and five vacancies other than O's in compounds with a gap were 0.2 to 1.1 eV too low; no alloy or metallic compound was checked, and of magnetic compounds only two oxides, whose O vacancies were 0.3 and 0.9 eV too high."}, "notes": ["It is in a supercell of 100 atoms that repeats every 10.3 Å.", "The 4f electrons of Ho are held in the core, so a vacancy's electrons or holes can't change their number here. If they do in the real crystal, the vacancy takes less energy.", "In the compound the chemical potential of K is at most its element's, and wherever it is lower, the vacancy costs less by as much.", "Only the neutral defect was calculated, though in a crystal with a gap a charged one may cost less.", "The remaining notes are on the crystal's structure and ground state.", "Ho is calculated as trivalent, with its 4f electrons held in the core, so their moment and levels are left out. Its PAW file is pslibrary's, regenerated with an added f projector that was set by agreement with VASP.", "The gap in r²SCAN is usually too narrow, but the 4f levels that are left out, above all Pr's and Tb's, can really lie inside a wide gap, and make the real one narrower still."], "caution": "Some of these results are doubtful; see the notes after them.", "values": {"formation_energy_with_its_atom_put_in_its_element_eV": 5.43, "the_same_with_no_atom_moved_eV": 5.68, "element_as": "bcc K (space group Im-3m)", "change_of_net_moment_without_4f_moments_muB": null}, "structure": {"cell": {"a": 8.352, "b": 9.504, "c": 6.882, "beta": 110.04}, "sites": [["K", "4e", 0, 0.1221, 0.25], ["Ho", "4e", 0, 0.5928, 0.25], ["C", "8f", 0.2304, 0.3747, 0.2533], ["O", "8f", 0.0835, 0.3824, 0.1033], ["O", "8f", 0.1742, 0.2315, 0.7264], ["O", "8f", 0.2329, 0.0221, 0.6193]], "relaxed_in": "r²SCAN", "starting_structure": "a calculated one from the Materials Project"}, "ground_state": {"method": "r²SCAN", "program": "our DFT code", "energy_above_hull_meV_per_atom": 0, "magnetic_order_without_4f_moments": "none"}, "notes_on_the_results": {"notes": ["Relaxing moves the nearest atoms: 10 O by 0.08 Å outwards on average; 4 C by 0.01 Å inwards.", "It has no moment in this cell, where both spins share an odd number of electrons equally, though a lone vacancy would have at least one unpaired. The crystal's gap in r²SCAN is 4.99 eV, and the vacancy leaves 1.0 holes in the valence band or near it. Electrons or holes crowd the band of so small a cell, and an estimate of that, 0.06 eV, has been taken off the energy.", "Many real oxides, nitrides and halides trap a hole on one or two anions beside a cation's vacancy, and a functional without exact exchange tends to spread it. So such a vacancy's empty levels may lie much deeper in the gap, and nothing here shows that it is a shallow acceptor.", "A learned potential (PET-OMat) gave DFT its first guess, and found no other low minimum by pushing the atoms around this vacancy."]}, "run_times": {"this_property": ["The learned potential PET-OMat, relaxations of a supercell with a vacancy (99 atoms, 1 defect position): 4.3 min on 16 vCPUs (AMD EPYC).", "Our DFT code, r²SCAN relaxation in a fixed cell, 2 runs (8 k-points): 62 s (100 atoms, 7 steps) and 72 s (99 atoms, 6 steps) on 16 vCPUs (Intel Xeon).", "Our DFT code, r²SCAN single point, 4 runs (99 atoms): from 28 s (8 k-points) to 74 s (18 k-points) on 16 vCPUs, summing to 3.1 min.", "Our DFT code, r²SCAN single point, 2 runs (20 atoms): 13 s (40 k-points) and 22 s (90 k-points) on 4 vCPUs (Intel Xeon).", "Together these used 2.6 vCPU-hours.", "Its runs, timed or not, include those on the perfect crystal, but not any shared ones behind its element's energy."]}}